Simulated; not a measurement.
{"formula": "PbTe2", "space_group": "Pa-3", "property": "band gap", "method": {"name": "HSE06, without phonons or spin–orbit coupling, but for the values that name the coupling", "program": "dft", "known_error": "In our tests on 56 compounds of Tl, Pb or Bi, HSE06 without spin–orbit coupling missed the measured gap by 0.5 eV on average, and was usually too wide."}, "notes": ["HSE06's band edges were sought on its k-mesh, at points where the ground state's bands lie at or near their edges, and where its own levels pointed to a narrower gap. So a place that symmetry doesn't fix is usually taken from those bands, and is only rough.", "The change that spin–orbit coupling makes to the gap is from HSE06 made self-consistent with it.", "In our tests on 16 gaps under 4 eV, HSE06 with the coupling was 0.2 eV narrower than measured on average, and it can be 1 eV narrower in an ionic crystal.", "Coordinates of k are in the reciprocal axes of the conventional cell."], "caution": "Some of these results are doubtful; see the notes after them.", "values": {"band_gap_eV": 0.65, "gap_type": "indirect", "valence_top_at": "Γ", "conduction_bottom_at": "near k = (0.33, 0.33, 0.33)", "least_direct_gap_eV": 1.1, "least_direct_gap_at": "Γ", "band_gap_with_spin_orbit_eV": 0.0}, "structure": {"cell": {"a": 7.683}, "sites": [["Pb", "4a", 0, 0, 0], ["Te", "8c", 0.3964, 0.3964, 0.3964]], "relaxed_in": "r²SCAN+rVV10", "starting_structure": "a calculated one from the Alexandria database"}, "ground_state": {"method": "r²SCAN+rVV10", "program": "dft", "energy_above_hull_meV_per_atom": 69, "band_gap_eV": 0.35, "band_gap_with_spin_orbit_eV": 0.0, "magnetic_order": "none"}, "notes_on_the_results": {"notes": ["With the coupling, any gap is under 0.05 eV.", "The remaining notes are on the crystal's structure and ground state.", "Another structure of this formula, one built by analogy with a form of PbSe₂, in space group I4/mcm, lies 19 meV per atom below the crystal.", "Spin–orbit coupling takes the ground state's density of states at the Fermi level from 0.00 to 0.04 per eV per atom."]}, "run_times": {"this_property": ["HSE06 single point with band energies, 3 runs (12 atoms): from 17 s (3×3×3 k-mesh, bands at 1 k-point) to 30 s (32 k-points, bands at 2 k-points) on 16 vCPUs (AMD EPYC), summing to 69 s.", "HSE06+SOC single point (12 atoms, 3×3×3 k-mesh): 1.7 min on 32 vCPUs (AMD EPYC).", "Together these used 73 vCPU-minutes."]}}